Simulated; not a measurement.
{"formula": "LaPSe4", "space_group": "P2_1/m", "property": "core-level shift in X-ray photoemission", "of": {"line": "P 2p", "reference": "CoP, in space group 62"}, "method": {"name": "r²SCAN without spin–orbit coupling, with a core electron taken out of one atom in a supercell of 24 atoms, and the valence electrons relaxed (ΔSCF). Our own script subtracts the reference crystal's result", "program": "VASP 6.6.1, with our DFT code and pydefect 0.10.1 for a charged supercell's images", "known_error": "In our tests on 31 lines of mostly covalent crystals with a gap and no oxygen or halogen, it missed the measured shifts by 0.3 eV on average, usually too high, and by about 0.9 in diamond, AlN and ZnS, while in ionic oxides most shifts were about 1 eV too high."}, "notes": ["The hole leaves the supercell charged. The screening part includes a correction of +0.39 eV for its periodic images, with the electrons' permittivity of 5.0 to 6.6 that our DFT code gives in r²SCAN.", "Counted from the valence band's top, as the known error's measurements of such crystals are too, a shift tells as much of that top as of the atom's charge. Counted from the Fermi level, as most spectra are, the line would lie higher by up to that top's real distance from the conduction band. The top is r²SCAN's, whose error differs between kinds of state, so a small shift between two crystals with unlike tops may be the functional's.", "A positive shift is a higher binding energy than the reference's. The initial-state part is from the level's depth in the ground state, and the screening part is positive where the hole is screened less well than in the reference. Satellites, vibrations and surfaces are left out.", "The level's depth is from the crystal's own cell, and the screening part from two runs of the supercell with the same settings, with the hole and without. There the hole's atom is a species of its own, and the others may have softer PAW files.", "The reference was calculated at its measured structure.", "The remaining notes are on the crystal's structure and ground state.", "The gap in r²SCAN+rVV10 is typically 20 to 30% too narrow, by our tests."], "caution": "The crystal's structure or ground state is in some doubt; see the notes after the results.", "values": {"binding_energy_from_the_valence_band_top_eV": 130.76, "binding_energy_shift_eV": 1.26, "initial_state_part_eV": 0.4, "screening_part_eV": 0.86, "counted_from": "the valence band's top", "reference_counted_from": "the Fermi level"}, "structure": {"cell": {"a": 6.877, "b": 6.819, "c": 7.355, "beta": 93.87}, "sites": [["La", "2e", 0.2149, 0.25, 0.435], ["P", "2e", 0.705, 0.25, 0.2842], ["Se", "2e", 0.4435, 0.25, 0.1047], ["Se", "2e", 0.6469, 0.25, 0.5808], ["Se", "4f", 0.1039, 0.0037, 0.7639]], "relaxed_in": "r²SCAN+rVV10", "starting_structure": "a calculated one from the Open Quantum Materials Database"}, "ground_state": {"method": "r²SCAN+rVV10", "program": "our DFT code", "energy_above_hull_meV_per_atom": 37, "magnetic_order": "none"}, "notes_on_the_results": {"notes": ["The remaining notes are on the crystal's structure and ground state.", "The crystal's relaxation began in space group P-1 with 12 atoms in the primitive cell, and ended within 0.03 Å of the higher symmetry of space group P2_1/m.", "The crystal lies 37 meV per atom above another structure of this formula, one built by analogy with a form of LaPS₄, in space group I4_1/acd."]}, "run_times": {"this_property": ["Our DFT code, r²SCAN DFPT permittivity and Born charges with their ground state (12 atoms, 54 k-points, further k-points of its own for the field's response): 64 s on 16 vCPUs (Intel Xeon).", "pydefect, image-charge correction: 2 s on 4 vCPUs (AMD EPYC).", "Its runs, timed or not, include those on its reference."]}}